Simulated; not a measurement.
{"formula": "Zr2PdCu2", "space_group": "P4/mbm", "property": "electric field gradients and quadrupole couplings", "method": {"name": "r²SCAN", "program": "our DFT code", "known_error": "In our tests on 74 crystals, 83 quadrupole couplings of various elements lay typically 10% from the measured ones, and within 25% four times in five, though small ones can be far off."}, "notes": ["The gradients are for atoms at rest. Vzz is the tensor's principal value of largest size. A coupling is the size of eQVzz/h, for the isotope's tabulated quadrupole moment Q (Stone, IAEA, INDC(NDS)-0833, 2021).", "The gradient at Pd is what is left of large parts that cancel. In our repeats of gradients over 0.3 × 10²¹ V/m² that passed our other checks, our DFT code's and VASP's sizes differed by over a quarter at 3 of 36 sites of Pd and 12 of 55 of Pt."], "caution": "Some of these results are doubtful; see the notes after them.", "structure": {"cell": {"a": 6.912, "c": 3.497}, "sites": [["Zr", "4g", 0.1749, 0.6749, 0], ["Pd", "2b", 0, 0, 0.5], ["Cu", "4h", 0.3756, 0.8756, 0.5]], "relaxed_in": "r²SCAN", "starting_structure": "a calculated one from the Alexandria database"}, "values": {"sites": {"Zr": {"Vzz_1e21_V_per_m2": -5.24, "asymmetry": 0.19, "isotope": "91Zr", "quadrupole_coupling_size_MHz": 22.3, "highest_NQR_line_MHz": 6.65}, "Pd": {"Vzz_1e21_V_per_m2": 9.48, "asymmetry": 0.0, "isotope": "105Pd", "quadrupole_coupling_size_MHz": 151, "highest_NQR_line_MHz": 45.4}, "Cu": {"Vzz_1e21_V_per_m2": 3.68, "asymmetry": 0.18, "Vzz_axis": "along c", "isotope": "63Cu", "quadrupole_coupling_size_MHz": 19.6, "highest_NQR_line_MHz": 9.83}}}, "ground_state": {"method": "r²SCAN", "program": "our DFT code", "energy_above_hull_meV_per_atom": 64, "magnetic_order": "none"}, "notes_on_the_results": {"notes": ["By Löwdin's projections, Cu's d orbitals hold 9.61 electrons, and dxy + dx²−y² − (dxz + dyz)/2 − dz² is +0.02, with z along the axis of Vzz. These counts move charge from anions to cations, so they compare only between sites with like neighbours, and to about 0.03 electron. A positive imbalance makes Vzz more positive, but uneven p orbitals, which aren't counted, often outweigh it.", "At Zr and Pd, a coarser mesh of k-points may change the gradient by up to a quarter, or by 0.04 × 10²¹ V/m² where it is small."]}, "run_times": {"this_property": ["Our DFT code, r²SCAN single point with electric field gradients (10 atoms, 2,352 k-points): 18 s on 16 vCPUs (AMD EPYC).", "Our DFT code, r²SCAN single point with electric field gradients (10 atoms, 1,152 k-points): 58 s on 4 vCPUs (Intel Xeon).", "Our DFT code, r²SCAN single point (10 atoms, 504 k-points): 20 s on 4 vCPUs (AMD EPYC).", "Together these used 10 vCPU-minutes."]}}